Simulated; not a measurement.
{"series": "XPS lines: the O vacancy in a stack of amorphous Al₂O₃ on amorphous In₃GaZn₂O₈, by its depth at interface 1, amorphous In₃GaZn₂O₈ under amorphous Al₂O₃", "what_changes": "its depth. The atom with the hole differs too, as each member says", "about": "These values are gathered from the members' own records, and the series may have further members that aren't given here. A pair of members is compared in the methods that have both. The methods disagree on it if two put it in opposite orders, each by more than any stated margin, and it's otherwise too close to tell if one is within that margin. Signs are counted likewise. A percentage is null where the mean size is within the margin. Agreement between methods doesn't show that they're right.", "quantities": [{"quantity": "the change that the defect makes in an atom's Ga 2p binding energy, in eV, with the defect in charge 0", "methods_and_checks": ["XPS binding energies by ΔSCF in VASP 6.6.1, with plane waves to 420 eV and PAW potentials, in the screened hybrid HSE06, the meta-GGA r²SCAN and the GGA PBEsol, each self-consistent. A binding energy is the total energy with one core electron taken from one atom, less the ground state's, with the atoms held. The valence electrons relax about the hole. The hole is spherical and has no spin, and the other core electrons are frozen, so there are no multiplets, spin–orbit splittings, satellites or widths. The structures were relaxed beforehand in our DFT code's HSE06. The runs have the one k-point (¼, ¼, ¼). The electron leaves the cell, and the hole's periodic images are removed by this study's own solution of Komsa and Pasquarello's model, with the layers' calculated optical permittivities. That leaves a lone hole at its nearest interface, with the thick layer on each side going on for ever, and with any layer of under 8.5 Å between them as it is. No layer has free carriers. The defect has the lowest form that a search found near its site, from starts that were built by rule or proposed by learned potentials. It's named as it was built, and its bonds show what it became. Only a few of the added and near atoms have a hole. Most near ones were picked for a bond to an added atom or for the largest change of their potential in our DFT code, so they aren't typical. Each charge has the spin that a search for lower electronic states found in our DFT code, and keeps it with the hole. Of the charges that stayed at the defect, those given are up to three that HSE06 has lowest as the Fermi level crosses the upper half of the gap of amorphous In₃GaZn₂O₈, with the one at its top, and the neutral one of a bare O vacancy. None under −4 was tried, and those over +4 only for some impurities and added protons. The defect's own images are removed by that model too, with static permittivities, and its cell is lined up with the clean stack at the far atoms. Each binding energy is calculated as a difference from the same line in a gas. A shift uses no measured value. The valence edge of amorphous In₃GaZn₂O₈ is its bulk's, at the layer's middle in the clean stack, in each functional's own bands, and a crystal's includes spin–orbit coupling. Its distance from this cell's last filled level is our DFT code's, with r²SCAN's for PBEsol. A measurement from the Fermi level is higher by that level's height over the edge. Against measurements, this study's HSE06 values (r²SCAN's at metals) were off on average by 0.32 eV (28.4%) in 55 shifts of atoms at interfaces or defects (with the right sign in 50 of the 51 of 0.3 eV or more), 0.33 eV (12.1%) in 16 shifts between layers (with the right sign in 16 of the 16 of 0.3 eV or more) and 0.42 eV (42% of a typical shift of 1 eV) in 38 lines counted from another element's or from a metal's Fermi level. Our marks are 25% with nine right signs in ten for each of the first two groups, and 0.5 eV for the third. By those, the first misses. Without GeO₂'s values, whose miss led us to change Ge's PAW file, the first group was 0.29 eV (26.6%) off, and the first misses. 49 more measured values have no calculated one. A measured peak's assignment to a bonding is itself often inferred, and some were measured on another shell, as Ga's and Ge's 3d. Of the shifts in the first two groups, Ga's 6 were 0.39 eV (55%) off, too small. As a test of the frozen core, HSE06's shifts between gas molecules were set against all-electron ΔSCF in PySCF: Ga 2p was, on average over 2 shifts, 0.08 eV (5%) too large. Each value is one atom's, in one small model, and atoms of one bonding differ by a few tenths of an eV in a glass. The core is frozen but for the hole."], "members": [{"member": "a vacancy of O (built at O248), 6.8 Å into the amorphous In₃GaZn₂O₈ from interface 1: Ga1, 2.6 Å from the defect's centre, with bonds to four O", "note": "With the defect in charge 0, O81 lies 1.4 Å from its own site in the clean stack; 14 bonds beyond the defect's own atoms have formed or broken, so the changes include a rearrangement of the stack."}, {"member": "a vacancy of O (built at O84), 1.1 Å into the amorphous In₃GaZn₂O₈ from interface 1: Ga7, 1.8 Å from the defect's centre, with bonds to three O and one In", "note": "With the defect in charge 0, Zn59 lies 2.6 Å from its own site in the clean stack; 6 bonds beyond the defect's own atoms have formed or broken, so the changes include a rearrangement of the stack."}, {"member": "a vacancy of O (built at O83), 0.1 Å into the amorphous In₃GaZn₂O₈ from interface 1: Ga8, 1.8 Å from the defect's centre, with bonds to three O and one In", "HSE06": -0.08, "r²SCAN": -0.08, "PBEsol": -0.01}]}, {"quantity": "the change that the defect makes in an atom's Ga 2p binding energy, in eV, with the defect in charge +2", "methods_and_checks": ["XPS binding energies by ΔSCF in VASP 6.6.1, with plane waves to 420 eV and PAW potentials, in the screened hybrid HSE06, the meta-GGA r²SCAN and the GGA PBEsol, each self-consistent. A binding energy is the total energy with one core electron taken from one atom, less the ground state's, with the atoms held. The valence electrons relax about the hole. The hole is spherical and has no spin, and the other core electrons are frozen, so there are no multiplets, spin–orbit splittings, satellites or widths. The structures were relaxed beforehand in our DFT code's HSE06. The runs have the one k-point (¼, ¼, ¼). The electron leaves the cell, and the hole's periodic images are removed by this study's own solution of Komsa and Pasquarello's model, with the layers' calculated optical permittivities. That leaves a lone hole at its nearest interface, with the thick layer on each side going on for ever, and with any layer of under 8.5 Å between them as it is. No layer has free carriers. The defect has the lowest form that a search found near its site, from starts that were built by rule or proposed by learned potentials. It's named as it was built, and its bonds show what it became. Only a few of the added and near atoms have a hole. Most near ones were picked for a bond to an added atom or for the largest change of their potential in our DFT code, so they aren't typical. Each charge has the spin that a search for lower electronic states found in our DFT code, and keeps it with the hole. Of the charges that stayed at the defect, those given are up to three that HSE06 has lowest as the Fermi level crosses the upper half of the gap of amorphous In₃GaZn₂O₈, with the one at its top, and the neutral one of a bare O vacancy. None under −4 was tried, and those over +4 only for some impurities and added protons. The defect's own images are removed by that model too, with static permittivities, and its cell is lined up with the clean stack at the far atoms. Each binding energy is calculated as a difference from the same line in a gas. A shift uses no measured value. The valence edge of amorphous In₃GaZn₂O₈ is its bulk's, at the layer's middle in the clean stack, in each functional's own bands, and a crystal's includes spin–orbit coupling. Its distance from this cell's last filled level is our DFT code's, with r²SCAN's for PBEsol. A measurement from the Fermi level is higher by that level's height over the edge. Against measurements, this study's HSE06 values (r²SCAN's at metals) were off on average by 0.32 eV (28.4%) in 55 shifts of atoms at interfaces or defects (with the right sign in 50 of the 51 of 0.3 eV or more), 0.33 eV (12.1%) in 16 shifts between layers (with the right sign in 16 of the 16 of 0.3 eV or more) and 0.42 eV (42% of a typical shift of 1 eV) in 38 lines counted from another element's or from a metal's Fermi level. Our marks are 25% with nine right signs in ten for each of the first two groups, and 0.5 eV for the third. By those, the first misses. Without GeO₂'s values, whose miss led us to change Ge's PAW file, the first group was 0.29 eV (26.6%) off, and the first misses. 49 more measured values have no calculated one. A measured peak's assignment to a bonding is itself often inferred, and some were measured on another shell, as Ga's and Ge's 3d. Of the shifts in the first two groups, Ga's 6 were 0.39 eV (55%) off, too small. As a test of the frozen core, HSE06's shifts between gas molecules were set against all-electron ΔSCF in PySCF: Ga 2p was, on average over 2 shifts, 0.08 eV (5%) too large. Each value is one atom's, in one small model, and atoms of one bonding differ by a few tenths of an eV in a glass. The core is frozen but for the hole."], "members": [{"member": "a vacancy of O (built at O248), 6.8 Å into the amorphous In₃GaZn₂O₈ from interface 1: Ga1, 3.0 Å from the defect's centre, with bonds to five O", "note": "With the defect in charge +2, 27 bonds beyond the defect's own atoms have formed or broken, so the changes include a rearrangement of the stack; the far atoms' levels scatter by up to 0.16 eV about the model of its charge (16% of a shift of 1 eV), so the correction and line-up that all its values share are less sure.", "HSE06": 0.07, "r²SCAN": 0.03, "PBEsol": 0.0}, {"member": "a vacancy of O (built at O84), 1.1 Å into the amorphous In₃GaZn₂O₈ from interface 1: Ga7, 2.9 Å from the defect's centre, with bonds to four O", "note": "With the defect in charge +2, 5 bonds beyond the defect's own atoms have formed or broken, so the changes include a rearrangement of the stack.", "HSE06": 0.69, "r²SCAN": 0.65}, {"member": "a vacancy of O (built at O83), 0.1 Å into the amorphous In₃GaZn₂O₈ from interface 1: Ga8, 1.9 Å from the defect's centre, with bonds to five O", "note": "With the defect in charge +2, O246 lies 1.4 Å from its own site in the clean stack; 6 bonds beyond the defect's own atoms have formed or broken, so the changes include a rearrangement of the stack."}]}, {"quantity": "the change that the defect makes in an atom's In 3d binding energy, in eV, with the defect in charge 0", "methods_and_checks": ["XPS binding energies by ΔSCF in VASP 6.6.1, with plane waves to 420 eV and PAW potentials, in the screened hybrid HSE06, the meta-GGA r²SCAN and the GGA PBEsol, each self-consistent. A binding energy is the total energy with one core electron taken from one atom, less the ground state's, with the atoms held. The valence electrons relax about the hole. The hole is spherical and has no spin, and the other core electrons are frozen, so there are no multiplets, spin–orbit splittings, satellites or widths. The structures were relaxed beforehand in our DFT code's HSE06. The runs have the one k-point (¼, ¼, ¼). The electron leaves the cell, and the hole's periodic images are removed by this study's own solution of Komsa and Pasquarello's model, with the layers' calculated optical permittivities. That leaves a lone hole at its nearest interface, with the thick layer on each side going on for ever, and with any layer of under 8.5 Å between them as it is. No layer has free carriers. The defect has the lowest form that a search found near its site, from starts that were built by rule or proposed by learned potentials. It's named as it was built, and its bonds show what it became. Only a few of the added and near atoms have a hole. Most near ones were picked for a bond to an added atom or for the largest change of their potential in our DFT code, so they aren't typical. Each charge has the spin that a search for lower electronic states found in our DFT code, and keeps it with the hole. Of the charges that stayed at the defect, those given are up to three that HSE06 has lowest as the Fermi level crosses the upper half of the gap of amorphous In₃GaZn₂O₈, with the one at its top, and the neutral one of a bare O vacancy. None under −4 was tried, and those over +4 only for some impurities and added protons. The defect's own images are removed by that model too, with static permittivities, and its cell is lined up with the clean stack at the far atoms. Each binding energy is calculated as a difference from the same line in a gas. A shift uses no measured value. The valence edge of amorphous In₃GaZn₂O₈ is its bulk's, at the layer's middle in the clean stack, in each functional's own bands, and a crystal's includes spin–orbit coupling. Its distance from this cell's last filled level is our DFT code's, with r²SCAN's for PBEsol. A measurement from the Fermi level is higher by that level's height over the edge. Against measurements, this study's HSE06 values (r²SCAN's at metals) were off on average by 0.32 eV (28.4%) in 55 shifts of atoms at interfaces or defects (with the right sign in 50 of the 51 of 0.3 eV or more), 0.33 eV (12.1%) in 16 shifts between layers (with the right sign in 16 of the 16 of 0.3 eV or more) and 0.42 eV (42% of a typical shift of 1 eV) in 38 lines counted from another element's or from a metal's Fermi level. Our marks are 25% with nine right signs in ten for each of the first two groups, and 0.5 eV for the third. By those, the first misses. Without GeO₂'s values, whose miss led us to change Ge's PAW file, the first group was 0.29 eV (26.6%) off, and the first misses. 49 more measured values have no calculated one. A measured peak's assignment to a bonding is itself often inferred, and some were measured on another shell, as Ga's and Ge's 3d. Of the shifts in the first two groups, In's 2 were 0.20 eV (41%) off, too small. As a test of the frozen core, HSE06's shifts between gas molecules were set against all-electron ΔSCF in PySCF: In 3d was, in one shift, within 0.01 eV (1%). Each value is one atom's, in one small model, and atoms of one bonding differ by a few tenths of an eV in a glass. The core is frozen but for the hole."], "members": [{"member": "a vacancy of O (built at O248), 6.8 Å into the amorphous In₃GaZn₂O₈ from interface 1: In24, 3.3 Å from the defect's centre, with bonds to four O", "note": "With the defect in charge 0, O81 lies 1.4 Å from its own site in the clean stack; 14 bonds beyond the defect's own atoms have formed or broken, so the changes include a rearrangement of the stack.", "HSE06": 0.0, "r²SCAN": 0.0, "PBEsol": 0.0}, {"member": "a vacancy of O (built at O84), 1.1 Å into the amorphous In₃GaZn₂O₈ from interface 1: In14, 1.9 Å from the defect's centre, with bonds to four O and one Ga", "note": "With the defect in charge 0, Zn59 lies 2.6 Å from its own site in the clean stack; 6 bonds beyond the defect's own atoms have formed or broken, so the changes include a rearrangement of the stack."}, {"member": "a vacancy of O (built at O83), 0.1 Å into the amorphous In₃GaZn₂O₈ from interface 1: In12, 1.6 Å from the defect's centre, with bonds to three O and one Ga", "HSE06": -0.08, "r²SCAN": -0.05, "PBEsol": -0.02}]}, {"quantity": "the change that the defect makes in an atom's In 3d binding energy, in eV, with the defect in charge +2", "methods_and_checks": ["XPS binding energies by ΔSCF in VASP 6.6.1, with plane waves to 420 eV and PAW potentials, in the screened hybrid HSE06, the meta-GGA r²SCAN and the GGA PBEsol, each self-consistent. A binding energy is the total energy with one core electron taken from one atom, less the ground state's, with the atoms held. The valence electrons relax about the hole. The hole is spherical and has no spin, and the other core electrons are frozen, so there are no multiplets, spin–orbit splittings, satellites or widths. The structures were relaxed beforehand in our DFT code's HSE06. The runs have the one k-point (¼, ¼, ¼). The electron leaves the cell, and the hole's periodic images are removed by this study's own solution of Komsa and Pasquarello's model, with the layers' calculated optical permittivities. That leaves a lone hole at its nearest interface, with the thick layer on each side going on for ever, and with any layer of under 8.5 Å between them as it is. No layer has free carriers. The defect has the lowest form that a search found near its site, from starts that were built by rule or proposed by learned potentials. It's named as it was built, and its bonds show what it became. Only a few of the added and near atoms have a hole. Most near ones were picked for a bond to an added atom or for the largest change of their potential in our DFT code, so they aren't typical. Each charge has the spin that a search for lower electronic states found in our DFT code, and keeps it with the hole. Of the charges that stayed at the defect, those given are up to three that HSE06 has lowest as the Fermi level crosses the upper half of the gap of amorphous In₃GaZn₂O₈, with the one at its top, and the neutral one of a bare O vacancy. None under −4 was tried, and those over +4 only for some impurities and added protons. The defect's own images are removed by that model too, with static permittivities, and its cell is lined up with the clean stack at the far atoms. Each binding energy is calculated as a difference from the same line in a gas. A shift uses no measured value. The valence edge of amorphous In₃GaZn₂O₈ is its bulk's, at the layer's middle in the clean stack, in each functional's own bands, and a crystal's includes spin–orbit coupling. Its distance from this cell's last filled level is our DFT code's, with r²SCAN's for PBEsol. A measurement from the Fermi level is higher by that level's height over the edge. Against measurements, this study's HSE06 values (r²SCAN's at metals) were off on average by 0.32 eV (28.4%) in 55 shifts of atoms at interfaces or defects (with the right sign in 50 of the 51 of 0.3 eV or more), 0.33 eV (12.1%) in 16 shifts between layers (with the right sign in 16 of the 16 of 0.3 eV or more) and 0.42 eV (42% of a typical shift of 1 eV) in 38 lines counted from another element's or from a metal's Fermi level. Our marks are 25% with nine right signs in ten for each of the first two groups, and 0.5 eV for the third. By those, the first misses. Without GeO₂'s values, whose miss led us to change Ge's PAW file, the first group was 0.29 eV (26.6%) off, and the first misses. 49 more measured values have no calculated one. A measured peak's assignment to a bonding is itself often inferred, and some were measured on another shell, as Ga's and Ge's 3d. Of the shifts in the first two groups, In's 2 were 0.20 eV (41%) off, too small. As a test of the frozen core, HSE06's shifts between gas molecules were set against all-electron ΔSCF in PySCF: In 3d was, in one shift, within 0.01 eV (1%). Each value is one atom's, in one small model, and atoms of one bonding differ by a few tenths of an eV in a glass. The core is frozen but for the hole."], "members": [{"member": "a vacancy of O (built at O248), 6.8 Å into the amorphous In₃GaZn₂O₈ from interface 1: In24, 3.6 Å from the defect's centre, with bonds to six O", "note": "With the defect in charge +2, 27 bonds beyond the defect's own atoms have formed or broken, so the changes include a rearrangement of the stack; the far atoms' levels scatter by up to 0.16 eV about the model of its charge (16% of a shift of 1 eV), so the correction and line-up that all its values share are less sure.", "PBEsol": 0.13}, {"member": "a vacancy of O (built at O84), 1.1 Å into the amorphous In₃GaZn₂O₈ from interface 1: In14, 2.2 Å from the defect's centre, with bonds to five O", "note": "With the defect in charge +2, 5 bonds beyond the defect's own atoms have formed or broken, so the changes include a rearrangement of the stack.", "HSE06": 0.86, "r²SCAN": 0.8, "PBEsol": 0.71}, {"member": "a vacancy of O (built at O83), 0.1 Å into the amorphous In₃GaZn₂O₈ from interface 1: In12, 2.2 Å from the defect's centre, with bonds to five O", "note": "With the defect in charge +2, O246 lies 1.4 Å from its own site in the clean stack; 6 bonds beyond the defect's own atoms have formed or broken, so the changes include a rearrangement of the stack."}]}, {"quantity": "the change that the defect makes in an atom's O 1s binding energy, in eV, with the defect in charge +2", "methods_and_checks": ["XPS binding energies by ΔSCF in VASP 6.6.1, with plane waves to 420 eV and PAW potentials, in the screened hybrid HSE06, the meta-GGA r²SCAN and the GGA PBEsol, each self-consistent. A binding energy is the total energy with one core electron taken from one atom, less the ground state's, with the atoms held. The valence electrons relax about the hole. The hole is spherical and has no spin, and the other core electrons are frozen, so there are no multiplets, spin–orbit splittings, satellites or widths. The structures were relaxed beforehand in our DFT code's HSE06. The runs have the one k-point (¼, ¼, ¼). The electron leaves the cell, and the hole's periodic images are removed by this study's own solution of Komsa and Pasquarello's model, with the layers' calculated optical permittivities. That leaves a lone hole at its nearest interface, with the thick layer on each side going on for ever, and with any layer of under 8.5 Å between them as it is. No layer has free carriers. The defect has the lowest form that a search found near its site, from starts that were built by rule or proposed by learned potentials. It's named as it was built, and its bonds show what it became. Only a few of the added and near atoms have a hole. Most near ones were picked for a bond to an added atom or for the largest change of their potential in our DFT code, so they aren't typical. Each charge has the spin that a search for lower electronic states found in our DFT code, and keeps it with the hole. Of the charges that stayed at the defect, those given are up to three that HSE06 has lowest as the Fermi level crosses the upper half of the gap of amorphous In₃GaZn₂O₈, with the one at its top, and the neutral one of a bare O vacancy. None under −4 was tried, and those over +4 only for some impurities and added protons. The defect's own images are removed by that model too, with static permittivities, and its cell is lined up with the clean stack at the far atoms. Each binding energy is calculated as a difference from the same line in a gas, and put on an absolute scale by the measured O 1s at 539.9 eV in H₂O (as given in Huang, J. Chem. Theory Comput., 20, 7990, 2024). A shift uses no measured value. The valence edge of amorphous In₃GaZn₂O₈ is its bulk's, at the layer's middle in the clean stack, in each functional's own bands, and a crystal's includes spin–orbit coupling. Its distance from this cell's last filled level is our DFT code's, with r²SCAN's for PBEsol. A measurement from the Fermi level is higher by that level's height over the edge. Against measurements, this study's HSE06 values (r²SCAN's at metals) were off on average by 0.32 eV (28.4%) in 55 shifts of atoms at interfaces or defects (with the right sign in 50 of the 51 of 0.3 eV or more), 0.33 eV (12.1%) in 16 shifts between layers (with the right sign in 16 of the 16 of 0.3 eV or more) and 0.42 eV (42% of a typical shift of 1 eV) in 38 lines counted from another element's or from a metal's Fermi level. Our marks are 25% with nine right signs in ten for each of the first two groups, and 0.5 eV for the third. By those, the first misses. Without GeO₂'s values, whose miss led us to change Ge's PAW file, the first group was 0.29 eV (26.6%) off, and the first misses. 49 more measured values have no calculated one. A measured peak's assignment to a bonding is itself often inferred, and some were measured on another shell, as Ga's and Ge's 3d. Of the shifts in the first two groups, O's 12 were 0.50 eV (32.1%) off. As a test of the frozen core, HSE06's shifts between gas molecules were set against all-electron ΔSCF in PySCF: O 1s was, on average over 15 shifts, 0.02 eV (1%) off. Each value is one atom's, in one small model, and atoms of one bonding differ by a few tenths of an eV in a glass. The core is frozen but for the hole."], "members": [{"member": "a vacancy of O (built at O248), 6.8 Å into the amorphous In₃GaZn₂O₈ from interface 1: O242, 5.0 Å from the defect's centre, with bonds to two In, one Ga and one Zn", "note": "With the defect in charge +2, 27 bonds beyond the defect's own atoms have formed or broken, so the changes include a rearrangement of the stack; the far atoms' levels scatter by up to 0.16 eV about the model of its charge (16% of a shift of 1 eV), so the correction and line-up that all its values share are less sure.", "HSE06": 1.2, "r²SCAN": 1.15}, {"member": "a vacancy of O (built at O248), 6.8 Å into the amorphous In₃GaZn₂O₈ from interface 1: O81, 1.7 Å from the defect's centre, with bonds to one Ga, one In and one Zn", "note": "With the defect in charge +2, 27 bonds beyond the defect's own atoms have formed or broken, so the changes include a rearrangement of the stack; the far atoms' levels scatter by up to 0.16 eV about the model of its charge (16% of a shift of 1 eV), so the correction and line-up that all its values share are less sure.", "HSE06": -0.25, "r²SCAN": -0.27, "PBEsol": -0.28}, {"member": "a vacancy of O (built at O84), 1.1 Å into the amorphous In₃GaZn₂O₈ from interface 1: O113, 2.7 Å from the defect's centre, with bonds to three Al", "note": "With the defect in charge +2, 5 bonds beyond the defect's own atoms have formed or broken, so the changes include a rearrangement of the stack.", "HSE06": 0.89, "r²SCAN": 0.85, "PBEsol": 0.77}, {"member": "a vacancy of O (built at O84), 1.1 Å into the amorphous In₃GaZn₂O₈ from interface 1: O117, 4.5 Å from the defect's centre, with bonds to two Ga and one In", "note": "With the defect in charge +2, 5 bonds beyond the defect's own atoms have formed or broken, so the changes include a rearrangement of the stack. Going by the potential at this atom in our DFT code's HSE06, a cell of twice the area would add +0.12 eV to its line.", "HSE06": 1.33, "r²SCAN": 1.27}, {"member": "a vacancy of O (built at O83), 0.1 Å into the amorphous In₃GaZn₂O₈ from interface 1: O246, 3.5 Å from the defect's centre, with bonds to two Ga and one Zn", "note": "With the defect in charge +2, O246 lies 1.4 Å from its own site in the clean stack; 6 bonds beyond the defect's own atoms have formed or broken, so the changes include a rearrangement of the stack."}, {"member": "a vacancy of O (built at O83), 0.1 Å into the amorphous In₃GaZn₂O₈ from interface 1: O259, 2.4 Å from the defect's centre, with bonds to two Al and one In", "note": "With the defect in charge +2, O246 lies 1.4 Å from its own site in the clean stack; 6 bonds beyond the defect's own atoms have formed or broken, so the changes include a rearrangement of the stack."}, {"member": "a vacancy of O (built at O113), 1.2 Å into the amorphous Al₂O₃ from interface 1: O105, 2.9 Å from the defect's centre, with bonds to two Al and one In", "note": "With the defect in charge +2, 17 bonds beyond the defect's own atoms have formed or broken, so the changes include a rearrangement of the stack."}, {"member": "a vacancy of O (built at O113), 1.2 Å into the amorphous Al₂O₃ from interface 1: O115, 2.6 Å from the defect's centre, with bonds to two Al and one In", "note": "With the defect in charge +2, 17 bonds beyond the defect's own atoms have formed or broken, so the changes include a rearrangement of the stack.", "r²SCAN": 0.3, "PBEsol": 0.3}, {"member": "a vacancy of O (built at O113), 1.2 Å into the amorphous Al₂O₃ from interface 1: O268, 4.4 Å from the defect's centre, with bonds to two Al and two In", "note": "With the defect in charge +2, 17 bonds beyond the defect's own atoms have formed or broken, so the changes include a rearrangement of the stack."}, {"member": "a vacancy of O (built at O79), 5.2 Å into the amorphous Al₂O₃ from interface 1: O217, 2.2 Å from the defect's centre, with bonds to three Al", "note": "With the defect in charge +2, 8 bonds beyond the defect's own atoms have formed or broken, so the changes include a rearrangement of the stack. "}]}, {"quantity": "the change that the defect makes in an atom's O 1s binding energy, in eV, with the defect in charge 0", "methods_and_checks": ["XPS binding energies by ΔSCF in VASP 6.6.1, with plane waves to 420 eV and PAW potentials, in the screened hybrid HSE06, the meta-GGA r²SCAN and the GGA PBEsol, each self-consistent. A binding energy is the total energy with one core electron taken from one atom, less the ground state's, with the atoms held. The valence electrons relax about the hole. The hole is spherical and has no spin, and the other core electrons are frozen, so there are no multiplets, spin–orbit splittings, satellites or widths. The structures were relaxed beforehand in our DFT code's HSE06. The runs have the one k-point (¼, ¼, ¼). The electron leaves the cell, and the hole's periodic images are removed by this study's own solution of Komsa and Pasquarello's model, with the layers' calculated optical permittivities. That leaves a lone hole at its nearest interface, with the thick layer on each side going on for ever, and with any layer of under 8.5 Å between them as it is. No layer has free carriers. The defect has the lowest form that a search found near its site, from starts that were built by rule or proposed by learned potentials. It's named as it was built, and its bonds show what it became. Only a few of the added and near atoms have a hole. Most near ones were picked for a bond to an added atom or for the largest change of their potential in our DFT code, so they aren't typical. Each charge has the spin that a search for lower electronic states found in our DFT code, and keeps it with the hole. Of the charges that stayed at the defect, those given are up to three that HSE06 has lowest as the Fermi level crosses the upper half of the gap of amorphous In₃GaZn₂O₈, with the one at its top, and the neutral one of a bare O vacancy. None under −4 was tried, and those over +4 only for some impurities and added protons. The defect's own images are removed by that model too, with static permittivities, and its cell is lined up with the clean stack at the far atoms. Each binding energy is calculated as a difference from the same line in a gas, and put on an absolute scale by the measured O 1s at 539.9 eV in H₂O (as given in Huang, J. Chem. Theory Comput., 20, 7990, 2024). A shift uses no measured value. The valence edge of amorphous In₃GaZn₂O₈ is its bulk's, at the layer's middle in the clean stack, in each functional's own bands, and a crystal's includes spin–orbit coupling. Its distance from this cell's last filled level is our DFT code's, with r²SCAN's for PBEsol. A measurement from the Fermi level is higher by that level's height over the edge. Against measurements, this study's HSE06 values (r²SCAN's at metals) were off on average by 0.32 eV (28.4%) in 55 shifts of atoms at interfaces or defects (with the right sign in 50 of the 51 of 0.3 eV or more), 0.33 eV (12.1%) in 16 shifts between layers (with the right sign in 16 of the 16 of 0.3 eV or more) and 0.42 eV (42% of a typical shift of 1 eV) in 38 lines counted from another element's or from a metal's Fermi level. Our marks are 25% with nine right signs in ten for each of the first two groups, and 0.5 eV for the third. By those, the first misses. Without GeO₂'s values, whose miss led us to change Ge's PAW file, the first group was 0.29 eV (26.6%) off, and the first misses. 49 more measured values have no calculated one. A measured peak's assignment to a bonding is itself often inferred, and some were measured on another shell, as Ga's and Ge's 3d. Of the shifts in the first two groups, O's 12 were 0.50 eV (32.1%) off. As a test of the frozen core, HSE06's shifts between gas molecules were set against all-electron ΔSCF in PySCF: O 1s was, on average over 15 shifts, 0.02 eV (1%) off. Each value is one atom's, in one small model, and atoms of one bonding differ by a few tenths of an eV in a glass. The core is frozen but for the hole."], "members": [{"member": "a vacancy of O (built at O248), 6.8 Å into the amorphous In₃GaZn₂O₈ from interface 1: O242, 5.7 Å from the defect's centre, with bonds to two In and one Zn", "note": "With the defect in charge 0, O81 lies 1.4 Å from its own site in the clean stack; 14 bonds beyond the defect's own atoms have formed or broken, so the changes include a rearrangement of the stack."}, {"member": "a vacancy of O (built at O248), 6.8 Å into the amorphous In₃GaZn₂O₈ from interface 1: O81, 1.5 Å from the defect's centre, with bonds to one Ga, one In and one Zn", "note": "With the defect in charge 0, O81 lies 1.4 Å from its own site in the clean stack; 14 bonds beyond the defect's own atoms have formed or broken, so the changes include a rearrangement of the stack."}, {"member": "a vacancy of O (built at O84), 1.1 Å into the amorphous In₃GaZn₂O₈ from interface 1: O113, 2.7 Å from the defect's centre, with bonds to three Al", "note": "With the defect in charge 0, Zn59 lies 2.6 Å from its own site in the clean stack; 6 bonds beyond the defect's own atoms have formed or broken, so the changes include a rearrangement of the stack.", "PBEsol": -0.1}, {"member": "a vacancy of O (built at O84), 1.1 Å into the amorphous In₃GaZn₂O₈ from interface 1: O117, 5.1 Å from the defect's centre, with bonds to two In and one Ga", "note": "With the defect in charge 0, Zn59 lies 2.6 Å from its own site in the clean stack; 6 bonds beyond the defect's own atoms have formed or broken, so the changes include a rearrangement of the stack.", "HSE06": -0.05, "r²SCAN": -0.04, "PBEsol": -0.02}, {"member": "a vacancy of O (built at O83), 0.1 Å into the amorphous In₃GaZn₂O₈ from interface 1: O246, 4.9 Å from the defect's centre, with bonds to one Ga, one In and one Zn", "note": "Going by the potential at this atom in our DFT code's HSE06, a cell of twice the area would add +0.28 eV to its line.", "PBEsol": -0.2}, {"member": "a vacancy of O (built at O83), 0.1 Å into the amorphous In₃GaZn₂O₈ from interface 1: O259, 2.5 Å from the defect's centre, with bonds to two Al and one In", "PBEsol": 0.44}, {"member": "a vacancy of O (built at O113), 1.2 Å into the amorphous Al₂O₃ from interface 1: O105, 2.9 Å from the defect's centre, with bonds to two Al and one In", "HSE06": -0.2}, {"member": "a vacancy of O (built at O113), 1.2 Å into the amorphous Al₂O₃ from interface 1: O115, 2.3 Å from the defect's centre, with bonds to three Al and one In", "HSE06": 0.52, "PBEsol": 0.5}, {"member": "a vacancy of O (built at O113), 1.2 Å into the amorphous Al₂O₃ from interface 1: O268, 4.6 Å from the defect's centre, with bonds to two In and one Al", "HSE06": -0.02, "r²SCAN": -0.02, "PBEsol": -0.02}, {"member": "a vacancy of O (built at O79), 5.2 Å into the amorphous Al₂O₃ from interface 1: O217, 2.5 Å from the defect's centre, with bonds to three Al", "HSE06": -0.01, "r²SCAN": -0.02, "PBEsol": -0.03}]}, {"quantity": "the change that the defect makes in an atom's Zn 2p binding energy, in eV, with the defect in charge 0", "methods_and_checks": ["XPS binding energies by ΔSCF in VASP 6.6.1, with plane waves to 420 eV and PAW potentials, in the screened hybrid HSE06, the meta-GGA r²SCAN and the GGA PBEsol, each self-consistent. A binding energy is the total energy with one core electron taken from one atom, less the ground state's, with the atoms held. The valence electrons relax about the hole. The hole is spherical and has no spin, and the other core electrons are frozen, so there are no multiplets, spin–orbit splittings, satellites or widths. The structures were relaxed beforehand in our DFT code's HSE06. The runs have the one k-point (¼, ¼, ¼). The electron leaves the cell, and the hole's periodic images are removed by this study's own solution of Komsa and Pasquarello's model, with the layers' calculated optical permittivities. That leaves a lone hole at its nearest interface, with the thick layer on each side going on for ever, and with any layer of under 8.5 Å between them as it is. No layer has free carriers. The defect has the lowest form that a search found near its site, from starts that were built by rule or proposed by learned potentials. It's named as it was built, and its bonds show what it became. Only a few of the added and near atoms have a hole. Most near ones were picked for a bond to an added atom or for the largest change of their potential in our DFT code, so they aren't typical. Each charge has the spin that a search for lower electronic states found in our DFT code, and keeps it with the hole. Of the charges that stayed at the defect, those given are up to three that HSE06 has lowest as the Fermi level crosses the upper half of the gap of amorphous In₃GaZn₂O₈, with the one at its top, and the neutral one of a bare O vacancy. None under −4 was tried, and those over +4 only for some impurities and added protons. The defect's own images are removed by that model too, with static permittivities, and its cell is lined up with the clean stack at the far atoms. Each binding energy is calculated as a difference from the same line in a gas, and put on an absolute scale by the measured Zn 2p₃/₂ at 1029.1 eV in Zn (as given in J. Chem. Phys., 68, 696, 1978). A shift uses no measured value. The valence edge of amorphous In₃GaZn₂O₈ is its bulk's, at the layer's middle in the clean stack, in each functional's own bands, and a crystal's includes spin–orbit coupling. Its distance from this cell's last filled level is our DFT code's, with r²SCAN's for PBEsol. A measurement from the Fermi level is higher by that level's height over the edge. Against measurements, this study's HSE06 values (r²SCAN's at metals) were off on average by 0.32 eV (28.4%) in 55 shifts of atoms at interfaces or defects (with the right sign in 50 of the 51 of 0.3 eV or more), 0.33 eV (12.1%) in 16 shifts between layers (with the right sign in 16 of the 16 of 0.3 eV or more) and 0.42 eV (42% of a typical shift of 1 eV) in 38 lines counted from another element's or from a metal's Fermi level. Our marks are 25% with nine right signs in ten for each of the first two groups, and 0.5 eV for the third. By those, the first misses. Without GeO₂'s values, whose miss led us to change Ge's PAW file, the first group was 0.29 eV (26.6%) off, and the first misses. 49 more measured values have no calculated one. A measured peak's assignment to a bonding is itself often inferred, and some were measured on another shell, as Ga's and Ge's 3d. As a test of the frozen core, HSE06's shifts between gas molecules were set against all-electron ΔSCF in PySCF: Zn 2p was, on average over 2 shifts, 0.07 eV (5%) too small. Each value is one atom's, in one small model, and atoms of one bonding differ by a few tenths of an eV in a glass. The core is frozen but for the hole."], "members": [{"member": "a vacancy of O (built at O248), 6.8 Å into the amorphous In₃GaZn₂O₈ from interface 1: Zn54, 2.0 Å from the defect's centre, with bonds to three O and one Zn", "note": "With the defect in charge 0, O81 lies 1.4 Å from its own site in the clean stack; 14 bonds beyond the defect's own atoms have formed or broken, so the changes include a rearrangement of the stack."}, {"member": "a vacancy of O (built at O84), 1.1 Å into the amorphous In₃GaZn₂O₈ from interface 1: Zn59, 4.5 Å from the defect's centre, with bonds to four O", "note": "With the defect in charge 0, Zn59 lies 2.6 Å from its own site in the clean stack; 6 bonds beyond the defect's own atoms have formed or broken, so the changes include a rearrangement of the stack.", "HSE06": -0.09, "r²SCAN": -0.08, "PBEsol": -0.07}]}, {"quantity": "the change that the defect makes in an atom's Zn 2p binding energy, in eV, with the defect in charge +2", "methods_and_checks": ["XPS binding energies by ΔSCF in VASP 6.6.1, with plane waves to 420 eV and PAW potentials, in the screened hybrid HSE06, the meta-GGA r²SCAN and the GGA PBEsol, each self-consistent. A binding energy is the total energy with one core electron taken from one atom, less the ground state's, with the atoms held. The valence electrons relax about the hole. The hole is spherical and has no spin, and the other core electrons are frozen, so there are no multiplets, spin–orbit splittings, satellites or widths. The structures were relaxed beforehand in our DFT code's HSE06. The runs have the one k-point (¼, ¼, ¼). The electron leaves the cell, and the hole's periodic images are removed by this study's own solution of Komsa and Pasquarello's model, with the layers' calculated optical permittivities. That leaves a lone hole at its nearest interface, with the thick layer on each side going on for ever, and with any layer of under 8.5 Å between them as it is. No layer has free carriers. The defect has the lowest form that a search found near its site, from starts that were built by rule or proposed by learned potentials. It's named as it was built, and its bonds show what it became. Only a few of the added and near atoms have a hole. Most near ones were picked for a bond to an added atom or for the largest change of their potential in our DFT code, so they aren't typical. Each charge has the spin that a search for lower electronic states found in our DFT code, and keeps it with the hole. Of the charges that stayed at the defect, those given are up to three that HSE06 has lowest as the Fermi level crosses the upper half of the gap of amorphous In₃GaZn₂O₈, with the one at its top, and the neutral one of a bare O vacancy. None under −4 was tried, and those over +4 only for some impurities and added protons. The defect's own images are removed by that model too, with static permittivities, and its cell is lined up with the clean stack at the far atoms. Each binding energy is calculated as a difference from the same line in a gas, and put on an absolute scale by the measured Zn 2p₃/₂ at 1029.1 eV in Zn (as given in J. Chem. Phys., 68, 696, 1978). A shift uses no measured value. The valence edge of amorphous In₃GaZn₂O₈ is its bulk's, at the layer's middle in the clean stack, in each functional's own bands, and a crystal's includes spin–orbit coupling. Its distance from this cell's last filled level is our DFT code's, with r²SCAN's for PBEsol. A measurement from the Fermi level is higher by that level's height over the edge. Against measurements, this study's HSE06 values (r²SCAN's at metals) were off on average by 0.32 eV (28.4%) in 55 shifts of atoms at interfaces or defects (with the right sign in 50 of the 51 of 0.3 eV or more), 0.33 eV (12.1%) in 16 shifts between layers (with the right sign in 16 of the 16 of 0.3 eV or more) and 0.42 eV (42% of a typical shift of 1 eV) in 38 lines counted from another element's or from a metal's Fermi level. Our marks are 25% with nine right signs in ten for each of the first two groups, and 0.5 eV for the third. By those, the first misses. Without GeO₂'s values, whose miss led us to change Ge's PAW file, the first group was 0.29 eV (26.6%) off, and the first misses. 49 more measured values have no calculated one. A measured peak's assignment to a bonding is itself often inferred, and some were measured on another shell, as Ga's and Ge's 3d. As a test of the frozen core, HSE06's shifts between gas molecules were set against all-electron ΔSCF in PySCF: Zn 2p was, on average over 2 shifts, 0.07 eV (5%) too small. Each value is one atom's, in one small model, and atoms of one bonding differ by a few tenths of an eV in a glass. The core is frozen but for the hole."], "members": [{"member": "a vacancy of O (built at O248), 6.8 Å into the amorphous In₃GaZn₂O₈ from interface 1: Zn54, 2.2 Å from the defect's centre, with bonds to three O", "note": "With the defect in charge +2, 27 bonds beyond the defect's own atoms have formed or broken, so the changes include a rearrangement of the stack; the far atoms' levels scatter by up to 0.16 eV about the model of its charge (16% of a shift of 1 eV), so the correction and line-up that all its values share are less sure.", "HSE06": 1.23}, {"member": "a vacancy of O (built at O84), 1.1 Å into the amorphous In₃GaZn₂O₈ from interface 1: Zn59, 2.2 Å from the defect's centre, with bonds to four O", "note": "With the defect in charge +2, 5 bonds beyond the defect's own atoms have formed or broken, so the changes include a rearrangement of the stack.", "r²SCAN": 0.51}]}, {"quantity": "the change that the defect makes in an atom's Al 2p binding energy, in eV, with the defect in charge +2", "methods_and_checks": ["XPS binding energies by ΔSCF in VASP 6.6.1, with plane waves to 420 eV and PAW potentials, in the screened hybrid HSE06, the meta-GGA r²SCAN and the GGA PBEsol, each self-consistent. A binding energy is the total energy with one core electron taken from one atom, less the ground state's, with the atoms held. The valence electrons relax about the hole. The hole is spherical and has no spin, and the other core electrons are frozen, so there are no multiplets, spin–orbit splittings, satellites or widths. The structures were relaxed beforehand in our DFT code's HSE06. The runs have the one k-point (¼, ¼, ¼). The electron leaves the cell, and the hole's periodic images are removed by this study's own solution of Komsa and Pasquarello's model, with the layers' calculated optical permittivities. That leaves a lone hole at its nearest interface, with the thick layer on each side going on for ever, and with any layer of under 8.5 Å between them as it is. No layer has free carriers. The defect has the lowest form that a search found near its site, from starts that were built by rule or proposed by learned potentials. It's named as it was built, and its bonds show what it became. Only a few of the added and near atoms have a hole. Most near ones were picked for a bond to an added atom or for the largest change of their potential in our DFT code, so they aren't typical. Each charge has the spin that a search for lower electronic states found in our DFT code, and keeps it with the hole. Of the charges that stayed at the defect, those given are up to three that HSE06 has lowest as the Fermi level crosses the upper half of the gap of amorphous In₃GaZn₂O₈, with the one at its top, and the neutral one of a bare O vacancy. None under −4 was tried, and those over +4 only for some impurities and added protons. The defect's own images are removed by that model too, with static permittivities, and its cell is lined up with the clean stack at the far atoms. Each binding energy is calculated as a difference from the same line in a gas, and put on an absolute scale by the measured Al 2p at 79.33 eV in Al(C₅H₇O₂)₃ (as given in Schaaf, Lawrence Berkeley Laboratory preprint LBL-4176, 1975, on an old scale that is probably about 0.2 eV low). A shift uses no measured value. The valence edge of amorphous In₃GaZn₂O₈ is its bulk's, at the layer's middle in the clean stack, in each functional's own bands, and a crystal's includes spin–orbit coupling. Its distance from this cell's last filled level is our DFT code's, with r²SCAN's for PBEsol. A measurement from the Fermi level is higher by that level's height over the edge. Against measurements, this study's HSE06 values (r²SCAN's at metals) were off on average by 0.32 eV (28.4%) in 55 shifts of atoms at interfaces or defects (with the right sign in 50 of the 51 of 0.3 eV or more), 0.33 eV (12.1%) in 16 shifts between layers (with the right sign in 16 of the 16 of 0.3 eV or more) and 0.42 eV (42% of a typical shift of 1 eV) in 38 lines counted from another element's or from a metal's Fermi level. Our marks are 25% with nine right signs in ten for each of the first two groups, and 0.5 eV for the third. By those, the first misses. Without GeO₂'s values, whose miss led us to change Ge's PAW file, the first group was 0.29 eV (26.6%) off, and the first misses. 49 more measured values have no calculated one. A measured peak's assignment to a bonding is itself often inferred, and some were measured on another shell, as Ga's and Ge's 3d. As a test of the frozen core, HSE06's shifts between gas molecules were set against all-electron ΔSCF in PySCF: Al 2p was, on average over 2 shifts, 0.15 eV (12%) off. Each value is one atom's, in one small model, and atoms of one bonding differ by a few tenths of an eV in a glass. The core is frozen but for the hole."], "members": [{"member": "a vacancy of O (built at O83), 0.1 Å into the amorphous In₃GaZn₂O₈ from interface 1: Al168, 1.9 Å from the defect's centre, with bonds to four O", "note": "With the defect in charge +2, O246 lies 1.4 Å from its own site in the clean stack; 6 bonds beyond the defect's own atoms have formed or broken, so the changes include a rearrangement of the stack.", "PBEsol": 1.0}, {"member": "a vacancy of O (built at O113), 1.2 Å into the amorphous Al₂O₃ from interface 1: Al169, 2.7 Å from the defect's centre, with bonds to four O", "note": "With the defect in charge +2, 17 bonds beyond the defect's own atoms have formed or broken, so the changes include a rearrangement of the stack."}, {"member": "a vacancy of O (built at O79), 5.2 Å into the amorphous Al₂O₃ from interface 1: Al174, 2.1 Å from the defect's centre, with bonds to four O", "note": "With the defect in charge +2, 8 bonds beyond the defect's own atoms have formed or broken, so the changes include a rearrangement of the stack. "}]}, {"quantity": "the change that the defect makes in an atom's Al 2p binding energy, in eV, with the defect in charge 0", "methods_and_checks": ["XPS binding energies by ΔSCF in VASP 6.6.1, with plane waves to 420 eV and PAW potentials, in the screened hybrid HSE06, the meta-GGA r²SCAN and the GGA PBEsol, each self-consistent. A binding energy is the total energy with one core electron taken from one atom, less the ground state's, with the atoms held. The valence electrons relax about the hole. The hole is spherical and has no spin, and the other core electrons are frozen, so there are no multiplets, spin–orbit splittings, satellites or widths. The structures were relaxed beforehand in our DFT code's HSE06. The runs have the one k-point (¼, ¼, ¼). The electron leaves the cell, and the hole's periodic images are removed by this study's own solution of Komsa and Pasquarello's model, with the layers' calculated optical permittivities. That leaves a lone hole at its nearest interface, with the thick layer on each side going on for ever, and with any layer of under 8.5 Å between them as it is. No layer has free carriers. The defect has the lowest form that a search found near its site, from starts that were built by rule or proposed by learned potentials. It's named as it was built, and its bonds show what it became. Only a few of the added and near atoms have a hole. Most near ones were picked for a bond to an added atom or for the largest change of their potential in our DFT code, so they aren't typical. Each charge has the spin that a search for lower electronic states found in our DFT code, and keeps it with the hole. Of the charges that stayed at the defect, those given are up to three that HSE06 has lowest as the Fermi level crosses the upper half of the gap of amorphous In₃GaZn₂O₈, with the one at its top, and the neutral one of a bare O vacancy. None under −4 was tried, and those over +4 only for some impurities and added protons. The defect's own images are removed by that model too, with static permittivities, and its cell is lined up with the clean stack at the far atoms. Each binding energy is calculated as a difference from the same line in a gas, and put on an absolute scale by the measured Al 2p at 79.33 eV in Al(C₅H₇O₂)₃ (as given in Schaaf, Lawrence Berkeley Laboratory preprint LBL-4176, 1975, on an old scale that is probably about 0.2 eV low). A shift uses no measured value. The valence edge of amorphous In₃GaZn₂O₈ is its bulk's, at the layer's middle in the clean stack, in each functional's own bands, and a crystal's includes spin–orbit coupling. Its distance from this cell's last filled level is our DFT code's, with r²SCAN's for PBEsol. A measurement from the Fermi level is higher by that level's height over the edge. Against measurements, this study's HSE06 values (r²SCAN's at metals) were off on average by 0.32 eV (28.4%) in 55 shifts of atoms at interfaces or defects (with the right sign in 50 of the 51 of 0.3 eV or more), 0.33 eV (12.1%) in 16 shifts between layers (with the right sign in 16 of the 16 of 0.3 eV or more) and 0.42 eV (42% of a typical shift of 1 eV) in 38 lines counted from another element's or from a metal's Fermi level. Our marks are 25% with nine right signs in ten for each of the first two groups, and 0.5 eV for the third. By those, the first misses. Without GeO₂'s values, whose miss led us to change Ge's PAW file, the first group was 0.29 eV (26.6%) off, and the first misses. 49 more measured values have no calculated one. A measured peak's assignment to a bonding is itself often inferred, and some were measured on another shell, as Ga's and Ge's 3d. As a test of the frozen core, HSE06's shifts between gas molecules were set against all-electron ΔSCF in PySCF: Al 2p was, on average over 2 shifts, 0.15 eV (12%) off. Each value is one atom's, in one small model, and atoms of one bonding differ by a few tenths of an eV in a glass. The core is frozen but for the hole."], "members": [{"member": "a vacancy of O (built at O83), 0.1 Å into the amorphous In₃GaZn₂O₈ from interface 1: Al168, 2.1 Å from the defect's centre, with bonds to four O", "r²SCAN": 0.51, "PBEsol": 0.5}, {"member": "a vacancy of O (built at O113), 1.2 Å into the amorphous Al₂O₃ from interface 1: Al169, 1.6 Å from the defect's centre, with bonds to three O and one Al", "HSE06": -0.52, "PBEsol": -0.44}, {"member": "a vacancy of O (built at O79), 5.2 Å into the amorphous Al₂O₃ from interface 1: Al174, 2.1 Å from the defect's centre, with bonds to four O", "r²SCAN": -0.23}]}]}